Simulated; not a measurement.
{"formula": "Sc3As2Te", "space_group": "P6_3/mmc", "property": "phonon-limited electrical resistivity", "method": {"name": "Harmonic phonons and their coupling to the electrons by linear response in PBEsol, with spin–orbit coupling, and then the Boltzmann equation, whose result our own script scales to the converged plasma energy", "program": "dft", "known_error": "In our tests on 16 heavy metals it gave 0.6 to 1.3 times the measured resistivities, and typically 0.85 times."}, "notes": ["The mesh of phonons stands for a supercell 12 Å wide. The electrons' smearing of 0.4 eV, with which the phonons were calculated, can hide a weak charge-density wave. For the sums over the Fermi surface, the phonons and their coupling were interpolated onto a much denser mesh.", "The resistivity that is given without an axis is the inverse of the conductivity's mean over directions, the mean free path is a mean too, and the plasma energy a root mean square.", "In our tests on 19 superconductors, which were without spin–orbit coupling, λ in PBEsol missed the value inferred from experiment by a factor of 1.4 on average.", "It's in PBEsol since we don't run r²SCAN's linear response with spin–orbit coupling."], "caution": "Some of these results are doubtful; see the notes after them.", "values": {"resistivity_300K_microohm_cm": 20, "resistivity_by_axis_300K_microohm_cm": {"a": 14, "c": 410}, "resistivity_rise_300K_percent_per_K": 0.38, "resistivity_77K_microohm_cm": 2.3, "resistivity_of_8nm_wire_along_best_of_three_axes_300K_microohm_cm": 28, "current_weighted_mean_free_path_300K_nm": 14, "drude_lifetime_300K_fs": 27, "electronic_thermal_conductivity_by_wiedemann_franz_300K_W_per_m_K": 36, "plasma_energy_eV": 3.0, "plasma_energy_by_axis_eV": {"a": 3.6, "c": 0.59}, "root_mean_square_fermi_speed_1e6_m_per_s": 0.5, "states_of_both_spins_at_fermi_level_per_eV_per_atom": 0.29, "electron_phonon_coupling_lambda": 0.13, "transport_electron_phonon_coupling": 0.16, "phonon_energy_below_which_half_of_the_transport_coupling_lies_meV": 26, "phonon_energy_below_which_half_of_the_resistivity_at_77K_lies_meV": 18}, "structure": {"cell": {"a": 3.955, "c": 19.525}, "sites": [["Sc", "2a", 0, 0, 0], ["Sc", "4f", "1/3", "2/3", 0.1514], ["As", "4f", "1/3", "2/3", 0.5795], ["Te", "2b", 0, 0, 0.25]], "relaxed_in": "r²SCAN", "starting_structure": "a guess, made by putting other elements into another crystal's structure, and relaxing or resizing it with learned potentials"}, "ground_state": {"method": "r²SCAN", "program": "dft", "energy_above_hull_meV_per_atom": 0, "magnetic_order": "none"}, "notes_on_the_results": {"notes": ["The values aren't for the structure given, but for the one to which it relaxes again in PBEsol without spin–orbit coupling, where its volume is 3.7% smaller.", "In μΩ cm, the resistivity is 1207 times the transport coupling, λ_tr, over the square of the plasma energy in eV, times 0.93 for how fully 300 K excites the phonons, and times 0.98 for the rest: the current favours the states that scatter least, and the bands change within kT of the Fermi level. The rise with temperature and the value at 77 K are by Ziman's formula, which at 77 K lay 10 to 80% above the full Boltzmann equation in our tests.", "The wire is a square one along a, the best of three directions at right angles, whose walls scatter every electron diffusely. Wires in other directions may differ: in our two tests on cubic metals, they gave up to 7% more in NiAl, and about twice as much in ReO₃.", "The mean free path isn't scaled to the converged plasma energy, and its convergence with the mesh for the Fermi surface wasn't checked. With an eighth of the points on the mesh for the Fermi surface, the resistivity comes out 3% lower, and changes by up to 3% along single directions, and the wire's differs by 1%. The full mesh's density of states is within 3% of the converged one. The phonons' own mesh wasn't refined. The phonons were calculated directly at none of the wavevectors that would double the primitive cell, so an instability there could be missed."]}, "run_times": {"this_property": ["PBEsol single point, 2 runs (12 atoms): 7 s (72 k-points) and 14 s (507 k-points) on 4 vCPUs (AMD EPYC).", "PBEsol relaxation (12 atoms, 200 k-points, 5 steps): 24 s on 4 vCPUs (AMD EPYC).", "PBEsol+SOC DFPT electron–phonon coupling with its ground state, Boltzmann resistivity and Eliashberg equations (12 atoms, 243 k-points, 9-point q-mesh, 4,608-point fine k- and q-mesh): 1.7 h on 60 vCPUs (Intel Xeon).", "Together these used 102 vCPU-hours."]}}